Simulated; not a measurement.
{"formula": "TiTe", "space_group": "Pnma", "property": "orbital make-up of the electronic states", "method": {"name": "r²SCAN, with Löwdin's projections of the states", "program": "our DFT code", "known_error": "In our tests on 61 crystals, our DFT code and VASP agreed within 0.05 eV on a centre and 1 point on a share nine times in ten, but another choice of orbitals often changes a share by 10 to 60% of itself, and typically moves a centre by 0.1 eV, or by 0.3 for an early metal's d and 0.7 for a metal's p."}, "notes": ["Our DFT code projects the states on free atoms' orbitals, made orthogonal by Löwdin's method, and our own script averages over energy, so counts and shares are approximate.", "A shell's centre is the mean energy of the middle 80% of its filled states, over all its element's atoms, and its marks are the means around their 10% and 90% points. Its count includes its share of the bonds, so a formally empty shell has one too.", "Energies are from the Fermi level, and states are counted down to −17 eV. A shell may have gaps between its marks, so its centre is a mean and needn't be a level. Weight in a distant band can pull a mark far out, and the centre too.", "Densities of states are of both spins, and are converged to about 5%, except beside narrow peaks and in dips. Those at the Fermi level are averaged over about 0.1 eV, so beside a steep edge they take in its tail.", "The rest of the states lies in shells that aren't named, such as most elements' outer s, or in no orbital, as between the atoms. Most metals' empty p shells aren't projected on, so their neighbours' counts and shares take in part of that weight.", "These states are calculated without spin–orbit coupling, which would split Te 5p.", "The remaining notes are on the crystal's structure and ground state.", "r²SCAN can give a metal moments that are too large, or that the real one lacks, and can choose the wrong order."], "values": {"filled_shells": {"Ti 3d": {"electrons_per_atom": 3.0, "centre_eV": -1.56, "lower_mark_eV": -5.1, "upper_mark_eV": -0.2}, "Te 5s": {"electrons_per_atom": 1.7, "centre_eV": -12.26, "lower_mark_eV": -13.0, "upper_mark_eV": -10.9}, "Te 5p": {"electrons_per_atom": 4.5, "centre_eV": -4.0, "lower_mark_eV": -5.8, "upper_mark_eV": -2.5}}, "states_at_the_fermi_level_per_eV_per_atom": 0.54, "mean_states_per_eV_per_atom_in_ranges_from_the_fermi_level": {"−1.5 to 0 eV": 0.67, "−0.3 to 0 eV": 0.93, "0 to 0.3 eV": 0.33, "0 to 1.5 eV": 0.82}, "shares_at_the_fermi_level_percent": {"Ti 3d": 88, "Te 5p": 8, "the rest": 3}, "states_at_the_fermi_level_per_eV_per_atom_of_its_element": {"Ti 3d": 0.96, "Te 5s": 0.004, "Te 5p": 0.086}}, "structure": {"cell": {"a": 6.81, "b": 3.855, "c": 6.85}, "sites": [["Ti", "4c", 0.0069, 0.25, 0.2], ["Te", "4c", 0.2167, 0.25, 0.581]], "relaxed_in": "r²SCAN", "starting_structure": "a calculated one from the Open Quantum Materials Database"}, "ground_state": {"method": "r²SCAN", "program": "our DFT code", "energy_above_hull_meV_per_atom": 42, "magnetic_order": "antiferromagnetic"}, "notes_on_the_results": {"notes": ["Within 1.5 eV of the Fermi level the density of states, per eV and atom and averaged over about 0.1 eV, is highest (1.56) at −0.50 eV. It stays above half of that from −0.78 to −0.08 eV. Within 1.5 eV of the Fermi level it is lowest (0.024) at −1.25 eV."]}, "run_times": {"this_property": ["Our DFT code, r²SCAN single point with density of states (8 atoms, 225 k-points, 1,700-point k-mesh for the density of states, spin-polarised): 99 s on 16 vCPUs (AMD EPYC)."]}}